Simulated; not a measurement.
{"formula": "Sr2ZnPdO5", "space_group": "Cmc2_1", "property": "point defect", "of": {"defect": "Zn vacancy"}, "method": {"name": "HSE06 supercell at one k-point, with the atoms held where r²SCAN left them after a search in PBEsol, and corrected for its size", "program": "VASP 6.6.1, with our DFT code for the band gap and the permittivities, and pydefect 0.10.1 for the correction"}, "notes": ["Charges from +2 to −2 were calculated, in a supercell of 90 atoms whose images lie 10.3 Å apart. There, at one mean-value k-point, away from Γ, VASP relaxed 38 defect structures with PBEsol, and then, with r²SCAN, the best at each charge that the defect held. A relaxation stops, often at its first step in the second functional, once it is predicted to gain under 4 meV more in the first or 8 meV in the second, and that gain is counted. One that runs out of steps may have up to 50 meV left. The size correction (after Kumagai and Oba) uses a static permittivity of 12.5 to 17.6 by axis.", "Only the nearest neighbours are listed, so longer bonds may be left out.", "The remaining notes are on the crystal's structure and ground state.", "The gap of an oxide of Zn, Cd, In or tetravalent Sn in r²SCAN is often half the real one."], "caution": "Some of these results are doubtful; see the notes after them.", "structure": {"cell": {"a": 3.28, "b": 14.184, "c": 10.296}, "sites": [["Sr", "4a", 0, 0.0998, 0], ["Sr", "4a", 0, 0.1297, 0.3717], ["Zn", "4a", 0, 0.4496, 0.2193], ["Pd", "4a", 0, 0.2174, 0.6521], ["O", "4a", 0, 0.0723, 0.6232], ["O", "4a", 0, 0.2745, 0.0289], ["O", "4a", 0, 0.2989, 0.2735], ["O", "4a", 0, 0.358, 0.678], ["O", "4a", 0, 0.4989, 0.3881]], "relaxed_in": "r²SCAN", "starting_structure": "a calculated one from the Alexandria database"}, "values": {"host_band_gap_eV": 1.92, "stable_charges": [2, 1, 0, -1, -2], "transition_levels": [{"charges": "+2/+1", "above_valence_band_eV": 0.26, "below_conduction_band_eV": 1.65}, {"charges": "+1/0", "above_valence_band_eV": 0.46, "below_conduction_band_eV": 1.46}, {"charges": "0/-1", "above_valence_band_eV": 1.08, "below_conduction_band_eV": 0.84}, {"charges": "-1/-2", "above_valence_band_eV": 1.75, "below_conduction_band_eV": 0.17}]}, "ground_state": {"method": "r²SCAN", "program": "our DFT code", "energy_above_hull_meV_per_atom": 63, "magnetic_order": "none"}, "notes_on_the_results": {"notes": ["VASP then ran HSE06 on five of the defect's structures and on the perfect cell, with the atoms held. Those are the states that were stable in r²SCAN or might become so, and the hybrid hasn't tested any other charge. The valence-band top is the perfect cell's highest level, moved by r²SCAN's step from its k-point to the true top, and the gap of 1.9 eV is HSE06's by our DFT code.", "As the Fermi level rises through the gap, the defect's charge goes from +2 to +1, then 0, then −1, then −2. (+2/+1) lies 0.26 eV above the valence-band top and 1.65 eV below the conduction-band bottom. (+1/0) lies 0.46 eV above the valence-band top and 1.46 eV below the conduction-band bottom. (0/−1) lies 1.08 eV above the valence-band top and 0.84 eV below the conduction-band bottom. (−1/−2) lies 1.75 eV above the valence-band top and 0.17 eV below the conduction-band bottom.", "Counting from the valence-band top, the study from r²SCAN's energies, in the same gap, has (+2/+1) at 0.32 eV; (+1/0) at 0.82 eV; (0/−1) at 0.91 eV; (−1/−2) at 1.75 eV.", "At a charge of −2, its 4 nearest O (at first 1.87 to 2.21 Å away) move by 0.1 to 0.3 Å outwards. At a charge of −1, with one unpaired electron and 86% of the atoms' spin on one O, its 4 nearest O (at first 1.87 to 2.21 Å away) move about 0.1 Å outwards. At a charge of 0, one O atom nearby moves 1.7 Å, and then has 1 O at 1.37 Å. At a charge of +1, with one unpaired electron and 79% of the atoms' spin on two O, one O atom nearby moves 1.9 Å, into the empty site, and then has 1 O at 1.41 Å. At a charge of +2, one O atom nearby moves 2.0 Å, into the empty site, and then has 1 O at 1.37 Å.", "At a charge of +2, HSE06 leaves a force of 1.8 eV/Å, net of any in the perfect cell, on an atom, so that state might gain up to some tenths of an eV by relaxing.", "At a charge of 0 or above, the vacancy's holes can bond the anions around it in many ways. So further starting structures brought those anions together, or moved one towards the empty site. The most promising new structures, if any, were also relaxed in r²SCAN, and count where it finds them clearly lower. A still lower one isn't ruled out. That near the valence-band top, and at so high a charge, (+2/+1) may not lie in the gap at all, given the error of the correction for the cell's size. That near the conduction-band bottom, and at so high a charge, (−1/−2) may not lie in the gap at all, given the error of the correction for the cell's size.", "The charge +1 is stable by only 0.10 eV, which is within this method's error, so it may not be stable at all. In the study in r²SCAN, the last electron at a charge of −2 is bound hardly more deeply, if at all, than one that traps itself in the perfect crystal, which gains perhaps 0.32 eV with its self-interaction avoided. So it may belong or pass to the host, and that charge may not be stable."], "on_the_method": {"known_error": "This sort of defect wasn't checked systematically, but donors' levels deeper than 0.1 eV were 0.3 eV from measured ones on average, and anion vacancies' 0.5 eV."}}, "run_times": {"this_property": ["Our DFT code, r²SCAN single point (18 atoms, 81 k-points): 49 s on 4 vCPUs (Intel Xeon).", "Our DFT code, HSE06 single point with band energies (18 atoms, 80 k-points, bands at 4 k-points): 2.2 min on 16 vCPUs (AMD EPYC).", "Our DFT code, r²SCAN single point with band energies (18 atoms, 80 k-points, bands at 4 k-points): 23 s on 4 vCPUs (Intel Xeon).", "Our DFT code, r²SCAN DFPT Γ-point phonons, permittivity and Born charges with their ground state (18 atoms, 120 k-points, further k-points of its own for the field's response): 76 s on 16 vCPUs (AMD EPYC).", "pydefect, finite-size charge corrections, 38 runs: 2 to 3 s each on 4 vCPUs, summing to 84 s.", "Its runs, timed or not, include those on the perfect crystal, and the semilocal search for the defect's structures."]}}